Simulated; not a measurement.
{"formula": "Ca2MnPtO6", "space_group": "C2/m", "property": "magnetic ground state among collinear orders", "method": {"name": "r²SCAN+U (U = 1.7 eV on Mn)", "program": "dft", "known_error": "On oxides and halides with a U in our tests, it told rightly whether a magnet has a net moment or is an antiferromagnet in 158 of 184, missed measured ordered moments by 0.3 μB on average, and gave an order to 10 of 11 that really have none. Its competing phases and elements may have used one too. Put on one zero, their energies agreed within 0.13 meV per atom in nine of ten, but about one magnetic run in fifty ended in another state."}, "notes": ["The moments are spins alone, and a site's is that within a sphere whose radius is about 0.4 of its atom's shortest bond.", "The values with spin–orbit coupling rest on a further run, with no atom moved and the spins started along c. All the others leave it out.", "In our tests on oxides, the gap in r²SCAN with a U missed measured ones by 0.5 eV on average, and was about as often too wide as too narrow."], "caution": "Some of these results are doubtful; see the notes after them.", "structure": {"cell": {"a": 9.286, "b": 5.345, "c": 5.46, "beta": 125.33}, "sites": [["Ca", "4i", 0.2506, 0, 0.7642], ["Mn", "2a", 0, 0, 0], ["Pt", "2d", 0, 0.5, 0.5], ["O", "4i", 0.2419, 0, 0.3399], ["O", "8j", 0.0576, 0.2462, 0.8159]], "relaxed_in": "r²SCAN+U (U = 1.7 eV on Mn)", "starting_structure": "a calculated one from the Alexandria database"}, "values": {"magnetic_order": "antiferromagnetic", "kind_of_order_is_decided_in_this_method": false, "net_moment_μB_per_formula_unit": 0.0, "site_moments_μB": {"Mn": [2.68, -2.68]}, "with_spin_orbit": {"sizes_of_spin_moments_μB": {"Mn": 2.68}}, "without_it_on_the_same_k_points": {"sizes_of_spin_moments_μB": {"Mn": 2.68}}, "list_of_orders": [{"order": "the ground state's order (spins opposed in 2/3 of the Mn–Mn pairs at 5.35 Å, half at 5.40 Å and all at 5.46 Å)", "energy_meV_per_magnetic_atom": -0.4}, {"order": "parallel spins", "energy_meV_per_magnetic_atom": 0}, {"order": "spins opposed in 2/3 of the Mn–Mn pairs at 5.35 Å, all at 5.40 Å and none at 5.46 Å", "energy_meV_per_magnetic_atom": 2.7}, {"order": "spins opposed in 1/3 of the Mn–Mn pairs at 5.35 Å, 1/4 at 5.40 Å and none at 5.46 Å", "energy_meV_per_magnetic_atom": 10.1}]}, "ground_state": {"method": "r²SCAN+U", "program": "dft", "energy_above_hull_meV_per_atom": 69}, "notes_on_the_results": {"notes": ["By their coarse meshes of k-points, the list's energies can be several meV off.", "The magnetic order is undecided, since the lowest states are too close to rank with confidence. One of them has a net moment of 3.0 μB per formula unit, and the values are for another. Spins are opposed in 2/3 of the Mn–Mn pairs at 5.35 Å and in half at 5.40 Å. The spins form alternating (1 1 −1) layers, 3.8 Å apart.", "This is the lowest state found from 12 collinear starts. The list's distances and energies, per Mn, are from rougher runs with fewer k-points, on the structure relaxed from parallel spins. With the full k-points, and relaxed only where that promised a gain, this state lies 0.4 meV per Mn below parallel spins. Relaxing this order promised next to no gain, so its structure is the one to which the parallel start relaxed. The gap depends on the order: in r²SCAN+U and on the same k-points, another state, with a net moment of 3.0 μB per formula unit, has a gap that is 0.17 eV narrower. The list leaves out further states, from +22 up."]}}